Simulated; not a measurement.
{"formula": "HfS2", "space_group": "P6_3/mmc", "property": "point defect", "of": {"defect": "F on S's site"}, "method": {"name": "DD-RSH-CAM supercell at one k-point, with the atoms held where r²SCAN+rVV10 left them after a search in PBEsol, and corrected for its size", "program": "VASP 6.6.1, with our DFT code for the band gap and the permittivities, and pydefect 0.10.1 for the correction", "known_error": "Seventeen donors' levels were 0.19 eV from measured ones on average, but the six deeper than 0.1 eV were 0.4 off and the worst 1.7."}, "notes": ["Charges from +1 to −1 were calculated, in a supercell of 54 atoms whose images lie 10.9 Å apart. There, at one mean-value k-point, away from Γ, VASP relaxed nine defect structures with PBEsol, and then, with r²SCAN+rVV10, the best at each charge that the defect held. A relaxation stops, often at its first step in the second functional, once it is predicted to gain under 4 meV more in the first or 8 meV in the second, and that gain is counted. One that runs out of steps may have up to 50 meV left. The size correction (after Kumagai and Oba) uses a static permittivity of 4 to 32 by axis.", "The remaining notes are on the crystal's structure and ground state.", "The gap in r²SCAN+rVV10 is typically 20 to 30% too narrow, by our tests."], "caution": "Some of these results are doubtful; see the notes after them.", "structure": {"cell": {"a": 3.63, "c": 12.9}, "sites": [["Hf", "2a", 0, 0, 0], ["S", "4f", "1/3", "2/3", 0.1114]], "relaxed_in": "r²SCAN+rVV10", "starting_structure": "a calculated one from the Alexandria database"}, "values": {"stable_charges": null, "transition_levels": null}, "ground_state": {"method": "r²SCAN+rVV10", "program": "our DFT code", "energy_above_hull_meV_per_atom": 26, "magnetic_order": "none"}, "notes_on_the_results": {"notes": ["VASP then ran DD-RSH-CAM on two of the defect's structures and on the perfect cell, with the atoms held. Those are the states that were stable in r²SCAN or might become so, and the hybrid hasn't tested any other charge. The valence-band top is the perfect cell's highest level, moved by r²SCAN's step from its k-point to the true top, and the gap of 2.2 eV is DD-RSH-CAM's by our DFT code. These values leave out spin–orbit coupling, which narrows the ground state's gap by 0.03 eV. DD-RSH-CAM's share of exact exchange falls from 100% at short range to 15% at long range, which is the inverse of the crystal's electronic permittivity, and is half way between at 0.4 Å. Where a band edge is made of d levels whose shell isn't full, DD-RSH-CAM's gap can be far too wide: by 1 to 3 eV in the monoxides from MnO to NiO (Liu et al., 2020, J. Phys.: Condens. Matter 32, 015502). In our tests it is 0.7 eV too wide in TiO₂, whose shell is empty, and in LiCoO₂, whose cobalt has no moment, it is 6.5 eV where HSE06 gives 4.2.", "Its levels in DD-RSH-CAM aren't settled, since at a charge of 0 a carrier has a wide orbital, which in so small a cell gains up to 0.2 eV too much by exchange with itself.", "Counting from the valence-band top, the study from r²SCAN+rVV10's energies, in HSE06's gap of 1.9 eV, has (+1/0) shallow, about 0.026 eV from the conduction-band bottom by a hydrogen-like model.", "These further numbers aren't settled. By DD-RSH-CAM's own states, at +1 and 0, (+1/0) lies 0.22 eV below the conduction-band bottom. The energy of so spread an electron depends on the cell. At its one k-point, the perfect crystal's lowest empty level lies 0.24 eV above the conduction-band bottom, and the electron gains up to 0.25 eV by exchange with itself.", "The remaining notes are on the crystal's structure and ground state.", "The crystal lies 26 meV per atom above another structure of this formula, in space group P-3m1."]}, "run_times": {"this_property": ["Our DFT code, r²SCAN DFPT permittivity and Born charges with their ground state (6 atoms, 192 k-points, 576-point k-mesh for the density and further k-points of its own for the field's response): 57 s on 4 vCPUs (AMD EPYC).", "Our DFT code, RPA@r²SCAN dielectric matrix at one q-point with its ground state (6 atoms, 9 k-points, 1,322 empty bands, 150 eV screening cutoff): 16 s on 16 vCPUs (AMD EPYC).", "Our DFT code, DD-RSH-CAM single point (6 atoms, 192 k-points): 37 s on 16 vCPUs (AMD EPYC).", "Our DFT code, DD-RSH-CAM's screened stand-in single point with band energies (6 atoms, 192 k-points, bands at 1 k-point): 50 s on 16 vCPUs (AMD EPYC).", "Our DFT code, r²SCAN single point, 2 runs (6 atoms): 3 s (98 k-points) and 3 s (300 k-points) on 4 vCPUs (AMD EPYC).", "Our DFT code, r²SCAN single point with band energies, 3 runs (6 atoms): from 4 s (98 k-points, bands at 35 k-points) to 8 s (192 k-points, bands at 4 k-points) on 4 vCPUs (AMD EPYC), summing to 17 s.", "Our DFT code, HSE06 single point with band energies (6 atoms, 192 k-points, bands at 1 k-point): 39 s on 16 vCPUs (AMD EPYC).", "Our DFT code, r²SCAN DFPT Γ-point phonons, permittivity and Born charges with their ground state (6 atoms, 192 k-points, 576-point k-mesh for the density and further k-points of its own for the field's response): 39 s on 16 vCPUs (AMD EPYC).", "pydefect, finite-size charge corrections, 13 runs: 2 to 3 s each on 4 vCPUs, summing to 28 s.", "Its runs, timed or not, include those on the perfect crystal, and the semilocal search for the defect's structures."]}}